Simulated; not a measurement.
{"material": "amorphous SiO₂/largely crystalline HfO₂ with an oxide layer of 50% Ge and 50% Ra", "family": "dipole layers between amorphous silica and largely crystalline hafnia", "design": {"dopant": "Ra", "codopant": "Ge", "share": 50}, "added_cations_1e14_per_cm2": {"Ge": 3.63, "Ra": 3.63}, "method": "Learned potentials made this structure. NEP89 quenched the two films, and PET-MAD relaxed them, and then, with every mass set to 25 u, melted the middle of the stack at 5000 K, held it at 3200 K for 4.5 ps, cooled it to 1400 K in 9 ps and then to 100 K, and relaxed it. r²SCAN at 500 eV (PAW, Γ point, dipole correction) then relaxed it for up to 12 steps, towards 0.12 eV/Å. Atoms tagged 0 stayed where the potentials put them, and those tagged 2 moved as one body. The undoped stacks' and crystalline oxides' values were calculated beforehand in the DFT code, with the same PAW files. A threshold shift is the vacuum step of a blank, which is the same stack with a layer of HfO₂, less this stack's.", "check_against_measurements": "This method missed its check: for six elements, differences between mean shifts were 0.32 V off, where 0.25 was allowed and predicting no change gives 0.44. That supports a large change's direction, and not its size. The other quantities are unchecked. No measured shift was compared for Ge. No measured shift was compared for Ra.", "limits": "There is no silicon channel, gate metal or fixed charge, and the layer was put at the interface by hand. The potentials have no explicit long-range electrostatics. PET-MAD's energies favour large dipoles more than r²SCAN's do, so it probably exaggerates differences between layers. The slab's free faces can set its gap. The melt's height is fixed by an assumed volume for each oxide, which the added thickness mostly repeats.", "note": "This is one small glass. Its step scatters from glass to glass by 0.6 to 1.2 V, depending on the layer, so only the mean of many is a prediction. A state's shares are as the DFT code divides it among the atoms, and another division would give other shares.", "zero_of_the_shifts": "The blank only adds HfO₂ to HfO₂, which should shift nothing, yet its vacuum step lies 0.26 ± 0.05 V from that of the stack with no layer, for an unknown cause. So the zero of these shifts is unsure by about that much, and those from the blank were mostly more negative than the measured ones.", "threshold_shift_of_all_cells_V": {"mean": -0.895, "standard_error": 0.082, "cells": 118, "mean_from_the_stack_with_no_layer": -0.644}, "r2SCAN": {"vacuum_step_hafnia_less_silica_eV": -0.884, "slab_gap_eV": 3.824, "highest_filled_state_shares": {"Si": 0.01, "O": 0.95, "Hf": 0.03, "Ra": 0.0, "Ge": 0.0}, "lowest_empty_state_shares": {"Si": 0.06, "O": 0.64, "Hf": 0.03, "Ra": 0.05, "Ge": 0.22}, "threshold_shift_V": -1.138, "largest_force_left_eV_per_angstrom": 0.102, "dopants": {"Ge": {"effective_coordination_number": 3.95, "oxygen_bond_angstrom": 1.753, "share_of_its_oxygens_on_Si": 0.43, "share_of_its_oxygens_on_Hf": 0.36}, "Ra": {"effective_coordination_number": 6.11, "oxygen_bond_angstrom": 2.837, "share_of_its_oxygens_on_Si": 0.29, "share_of_its_oxygens_on_Hf": 0.58}}, "Si_O_Si_bridges": 44, "oxygens_on_one_Si": 8, "O_O_bonds": 0}, "structure_from_the_learned_potentials": {"cell_angstrom": [10.5, 10.5, 30.0], "elements": "Si O Si O Si O Si Si O O O Si O Si O O O Si O O O O Si O Si O O O O Si O O O O O O Si Si Si Si Si O O O O O Si O O O O O O O O O Si O O O Si Si O O O Si O Si O O Si Si O O Hf Hf O O Hf O Hf O O O O Hf Hf O Hf O Hf O O Hf O O O O O Hf O Hf O O O O Hf O O O O Hf O O Hf O O Hf Hf O O Hf O Hf Hf O Hf O O O Hf O O O Hf O O O O O O Hf Hf O Ra Ra Ge Ge O O O Ge Ge O O O O O Ra O O O O Ra", "tags": "01010000111111011111110110011001001011101000011110000010000101001101001012122112212112211222111221112121111122121111221112221212122122122212122211111111111111111111", "positions_angstrom": [[3.743, 9.258, 7.471], [5.901, 3.358, 10.998], [0.996, 9.025, 6.629], [4.102, 1.492, 11.038], [5.669, 6.847, 7.637], [3.729, 0.395, 7.684], [1.188, 6.043, 6.31], [9.689, 3.949, 6.078], [4.259, 0.855, 13.573], [1.083, 8.684, 10.78], [9.012, 1.279, 13.475], [8.699, 1.549, 9.489], [2.169, 6.631, 9.866], [1.987, 5.158, 10.516], [6.398, 7.084, 9.062], [5.703, 9.861, 11.804], [6.382, 7.583, 12.962], [5.489, 6.458, 13.679], [0.52, 4.593, 10.008], [8.947, 0.65, 10.815], [8.225, 3.606, 12.554], [1.765, 5.347, 12.12], [3.985, 4.706, 6.431], [7.545, 2.762, 14.951], [4.295, 0.219, 12.036], [5.349, 4.508, 5.505], [6.988, 3.467, 7.339], [8.454, 3.076, 10.059], [3.002, 9.77, 12.038], [10.188, 5.199, 8.744], [9.614, 4.097, 7.706], [1.404, 8.239, 13.569], [8.946, 6.193, 9.028], [3.477, 3.138, 6.67], [5.211, 6.945, 15.212], [4.702, 2.614, 8.751], [7.462, 3.833, 11.109], [6.951, 8.788, 12.041], [4.454, 2.931, 10.313], [4.295, 1.884, 7.367], [8.76, 2.816, 13.838], [2.595, 9.152, 6.322], [4.532, 5.652, 7.681], [8.241, 4.316, 5.373], [0.747, 9.041, 8.24], [3.249, 4.084, 10.329], [2.868, 5.172, 13.29], [7.761, 8.063, 10.821], [8.2, 9.542, 12.784], [8.18, 1.117, 6.335], [0.695, 7.567, 5.963], [9.844, 1.242, 8.344], [0.072, 10.287, 6.141], [0.232, 5.026, 5.492], [0.357, 10.367, 12.505], [2.716, 5.594, 5.906], [6.854, 4.629, 6.188], [5.634, 1.477, 6.554], [7.288, 1.22, 8.746], [8.947, 4.947, 17.329], [9.772, 1.103, 6.693], [9.296, 0.169, 12.318], [5.046, 8.304, 7.134], [3.22, 8.6, 8.864], [7.425, 5.434, 10.926], [7.679, 6.691, 9.942], [6.85, 6.189, 6.697], [1.743, 8.185, 9.399], [0.929, 5.877, 7.921], [10.278, 2.436, 5.894], [1.483, 9.169, 12.291], [7.044, 1.832, 7.249], [6.985, 1.404, 20.814], [3.103, 3.125, 22.614], [5.538, 1.408, 19.345], [1.854, 6.617, 24.201], [5.958, 4.872, 24.624], [1.752, 8.363, 20.489], [2.87, 10.107, 20.47], [0.708, 4.868, 24.627], [1.855, 3.12, 24.201], [6.817, 10.307, 18.855], [8.353, 3.119, 22.615], [6.821, 2.893, 18.69], [0.176, 1.48, 16.958], [9.766, 8.368, 23.096], [7.105, 3.12, 24.201], [6.587, 6.869, 17.913], [3.002, 3.012, 20.469], [0.71, 8.368, 24.621], [4.517, 8.372, 23.096], [5.632, 10.121, 22.811], [0.917, 4.255, 16.904], [7.195, 4.832, 18.033], [9.58, 6.772, 19.001], [0.71, 1.37, 24.624], [8.352, 6.623, 22.614], [9.521, 1.324, 20.923], [9.407, 2.947, 18.971], [5.477, 8.526, 19.039], [3.151, 4.873, 24.573], [8.36, 6.697, 20.565], [0.38, 6.616, 22.811], [3.857, 4.863, 20.876], [7.036, 8.243, 20.357], [4.321, 8.442, 20.93], [8.145, 10.111, 20.48], [4.255, 10.225, 18.957], [0.382, 3.12, 22.81], [3.101, 10.119, 22.613], [9.513, 10.108, 18.924], [9.767, 4.868, 23.098], [1.6, 5.956, 19.245], [4.767, 2.787, 15.33], [0.346, 1.419, 19.294], [1.56, 10.267, 18.798], [8.402, 1.373, 24.572], [1.853, 10.118, 24.198], [0.331, 8.458, 19.018], [1.76, 1.296, 20.782], [5.467, 9.015, 16.922], [9.767, 1.37, 23.097], [5.959, 1.37, 24.626], [7.103, 6.621, 24.2], [8.136, 3.077, 20.488], [3.152, 8.37, 24.571], [3.035, 6.715, 20.431], [3.151, 1.372, 24.566], [9.516, 8.461, 20.975], [8.399, 4.871, 24.569], [4.517, 4.871, 23.097], [9.601, 4.834, 20.891], [8.402, 8.37, 24.573], [8.351, 10.122, 22.615], [10.48, 4.79, 18.8], [5.631, 3.12, 22.812], [3.102, 6.62, 22.614], [5.96, 8.373, 24.624], [4.059, 2.716, 18.805], [0.378, 10.119, 22.811], [2.113, 2.05, 15.162], [4.519, 1.37, 23.095], [7.105, 10.12, 24.202], [5.631, 6.622, 22.81], [2.727, 9.742, 16.335], [10.341, 6.672, 15.095], [0.656, 2.826, 15.959], [3.538, 2.338, 14.17], [7.966, 8.072, 15.681], [0.796, 8.154, 17.124], [4.3, 1.363, 20.993], [6.423, 7.68, 16.308], [6.152, 3.808, 15.007], [1.349, 3.285, 19.36], [10.082, 3.37, 14.61], [3.453, 3.622, 13.032], [4.1, 6.198, 12.922], [2.335, 5.328, 14.768], [3.417, 5.062, 17.179], [6.264, 5.008, 13.75], [7.213, 5.049, 20.067], [6.027, 4.682, 16.464], [4.023, 7.147, 18.744], [8.262, 0.115, 16.524]]}, "structure_after_r2SCAN": {"cell_angstrom": [10.5, 10.5, 30.0], "elements": "Si O Si O Si O Si Si O O O Si O Si O O O Si O O O O Si O Si O O O O Si O O O O O O Si Si Si Si Si O O O O O Si O O O O O O O O O Si O O O Si Si O O O Si O Si O O Si Si O O Hf Hf O O Hf O Hf O O O O Hf Hf O Hf O Hf O O Hf O O O O O Hf O Hf O O O O Hf O O O O Hf O O Hf O O Hf Hf O O Hf O Hf Hf O Hf O O O Hf O O O Hf O O O O O O Hf Hf O Ra Ra Ge Ge O O O Ge Ge O O O O O Ra O O O O Ra", "tags": "01010000111111011111110110011001001011101000011110000010000101001101001012122112212112211222111221112121111122121111221112221212122122122212122211111111111111111111", "positions_angstrom": [[3.743, 9.258, 7.471], [5.914, 3.51, 10.922], [0.996, 9.025, 6.629], [4.146, 1.634, 11.063], [5.669, 6.847, 7.637], [3.729, 0.395, 7.684], [1.188, 6.043, 6.31], [9.689, 3.949, 6.078], [4.29, 1.014, 13.587], [1.136, 8.796, 10.794], [9.091, 1.389, 13.505], [8.696, 1.614, 9.48], [2.098, 6.684, 9.856], [1.977, 5.208, 10.507], [6.398, 7.084, 9.062], [5.792, 10.048, 11.798], [6.418, 7.733, 12.876], [5.542, 6.642, 13.657], [0.516, 4.607, 10.013], [8.986, 0.787, 10.828], [8.228, 3.632, 12.502], [1.816, 5.426, 12.1], [3.985, 4.706, 6.431], [7.606, 2.915, 14.93], [4.366, 0.371, 12.057], [5.349, 4.508, 5.505], [6.988, 3.467, 7.339], [8.434, 3.16, 9.988], [3.091, 9.911, 11.958], [10.188, 5.199, 8.744], [9.614, 4.097, 7.706], [1.54, 8.45, 13.579], [8.946, 6.193, 9.028], [3.477, 3.138, 6.67], [5.302, 7.192, 15.176], [4.702, 2.614, 8.751], [7.481, 3.926, 11.079], [7.02, 8.933, 11.992], [4.468, 3.037, 10.295], [4.295, 1.884, 7.367], [8.821, 2.939, 13.822], [2.595, 9.152, 6.322], [4.532, 5.652, 7.681], [8.241, 4.316, 5.373], [0.747, 9.041, 8.24], [3.249, 4.164, 10.258], [2.957, 5.307, 13.241], [7.788, 8.18, 10.744], [8.29, 9.649, 12.718], [8.18, 1.117, 6.335], [0.695, 7.567, 5.963], [9.844, 1.242, 8.344], [0.072, 10.287, 6.141], [0.232, 5.026, 5.492], [0.439, 10.53, 12.456], [2.716, 5.594, 5.906], [6.854, 4.629, 6.188], [5.634, 1.477, 6.554], [7.288, 1.22, 8.746], [9.096, 5.334, 17.32], [9.772, 1.103, 6.693], [9.371, 0.301, 12.322], [5.046, 8.304, 7.134], [3.22, 8.6, 8.864], [7.491, 5.535, 10.966], [7.701, 6.761, 9.942], [6.85, 6.189, 6.697], [1.74, 8.24, 9.422], [0.929, 5.877, 7.921], [10.278, 2.436, 5.894], [1.58, 9.336, 12.282], [7.044, 1.832, 7.249], [7.205, 1.778, 20.792], [3.331, 3.526, 22.559], [5.771, 1.789, 19.315], [2.083, 7.018, 24.146], [6.186, 5.272, 24.57], [1.978, 8.751, 20.457], [3.089, 10.499, 20.406], [0.936, 5.269, 24.572], [2.083, 3.52, 24.146], [7.023, 10.689, 18.809], [8.581, 3.52, 22.56], [7.058, 3.271, 18.696], [0.31, 1.826, 16.95], [9.994, 8.768, 23.042], [7.333, 3.521, 24.146], [6.708, 7.202, 17.844], [3.227, 3.411, 20.402], [0.938, 8.769, 24.566], [4.745, 8.772, 23.041], [5.86, 10.522, 22.756], [1.019, 4.575, 16.817], [7.353, 5.205, 18.007], [9.806, 7.15, 18.963], [0.938, 1.771, 24.569], [8.58, 7.023, 22.559], [9.744, 1.704, 20.869], [9.645, 3.348, 18.961], [5.679, 8.913, 18.96], [3.379, 5.274, 24.518], [8.588, 7.081, 20.514], [0.609, 7.017, 22.756], [4.086, 5.261, 20.827], [7.261, 8.61, 20.255], [4.561, 8.845, 20.869], [8.365, 10.491, 20.415], [4.462, 10.62, 18.883], [0.611, 3.521, 22.756], [3.329, 10.52, 22.558], [9.714, 10.478, 18.873], [9.996, 5.268, 23.043], [1.809, 6.317, 19.228], [4.829, 3.018, 15.319], [0.563, 1.8, 19.23], [1.77, 10.634, 18.769], [8.63, 1.774, 24.517], [2.082, 10.519, 24.143], [0.546, 8.841, 18.976], [1.987, 1.698, 20.714], [5.696, 9.379, 16.827], [9.996, 1.771, 23.042], [6.187, 1.77, 24.571], [7.331, 7.021, 24.145], [8.352, 3.461, 20.445], [3.38, 8.771, 24.516], [3.248, 7.11, 20.36], [3.379, 1.772, 24.511], [9.73, 8.85, 20.935], [8.627, 5.272, 24.514], [4.745, 5.272, 23.042], [9.826, 5.231, 20.856], [8.63, 8.771, 24.518], [8.579, 10.522, 22.56], [10.683, 5.159, 18.744], [5.859, 3.521, 22.757], [3.33, 7.021, 22.559], [6.188, 8.773, 24.569], [4.314, 3.122, 18.772], [0.607, 10.52, 22.756], [2.165, 2.273, 15.086], [4.747, 1.771, 23.04], [7.333, 10.521, 24.147], [5.859, 7.023, 22.755], [2.926, 10.055, 16.351], [10.497, 6.891, 15.147], [0.764, 3.13, 15.9], [3.615, 2.549, 14.146], [8.075, 8.292, 15.544], [0.983, 8.506, 17.112], [4.521, 1.761, 20.942], [6.546, 7.973, 16.22], [6.238, 4.008, 15.011], [1.598, 3.663, 19.256], [10.133, 3.571, 14.541], [3.602, 3.784, 12.949], [4.152, 6.377, 12.893], [2.431, 5.413, 14.714], [3.567, 5.384, 17.146], [6.314, 5.188, 13.728], [7.437, 5.437, 20.038], [6.188, 4.913, 16.445], [4.185, 7.579, 18.663], [8.444, 0.339, 16.473]]}, "run_times": ["melt and quench of 2 cells with the learned potential PET-MAD, 64 runs (164 atoms): 2,034 to 4,594 s each on 4 vCPUs (AMD EPYC, Intel Xeon).", "r²SCAN relaxation, 128 runs (164 atoms): 271 to 3,019 s each on 16 vCPUs (AMD EPYC, Intel Xeon).", "HSE06 single point, 4 runs (164 atoms): 438 to 837 s each on 16 vCPUs (AMD EPYC, Intel Xeon)."]}